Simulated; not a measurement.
{"material": "amorphous Hf₀.₆Al₀.₄O₁.₈ on Ge", "family": "amorphous insulators on silicon, germanium and other cubic channels", "design": {"channel": "Ge", "host": "Hf", "guest": "Al", "share": 0.4, "nitrogen": 0}, "what": "one periodic stack of amorphous Hf₀.₆Al₀.₄O₁.₈ and Ge(001), with two interfaces", "formula": "Al18Hf27Ge88O97", "method": "A stack is periodic, with two abrupt interfaces on Ge(001), and has no native oxide, interlayer, hydrogen or fixed charge. The insulator has just enough extra anions to take the electrons of the faces' cut bonds. The insulator was melted and quenched between the faces by the learned potential PET-MAD, with every mass set to 25 u, under restraints that keep the channel whole, its back bonds free of anions, the anions apart and the film unpolarised. Then r²SCAN relaxed it for up to about eight steps at one k-point, with the channel's inner planes held, and lined up the two sides by the potentials at their atoms. The insulator's edges are medians over 6 cells of the glass alone, which PET-MAD quenched and r²SCAN relaxed. They are from PBE0 with 1/ε∞ of exact exchange, in one snapshot of PET-MAD's zero-point and 300 K vibrations. The channel's edges are HSE06's at r²SCAN's lattice, with the valence edge raised as spin–orbit coupling raises r²SCAN's. The code is our DFT code, but for the channel's lattice and spin–orbit shift and the glass's ε∞, which are VASP's.", "check_against_measurements": {"summary": "This method failed its check, against internal photoemission from one group on 12 channels and photoemission from seven groups on silicon. Between channels, a change in the insulator's conduction edge over the channel's valence edge was 0.68 eV off (root mean square), where 0.5 was allowed and predicting no change gives 0.70. A change of insulator was 0.69 eV off for electrons, against 0.64, and 0.87 for holes, against 0.92. Without silica, both were about twice as far off as predicting no change. Against internal photoemission, the conduction edges of insulators other than silica lay 0.5 eV too low on silicon, on average, and 0.5 eV too high on germanium. Barriers for holes were 0.7 eV too high on average, and Al₂O₃'s and HfO₂'s on silicon 0.9 to 2.3 eV too high. Nine of the alloy channels weren't compared, SiGe among them. The channel's gap, which the barrier for electrons subtracts, is unchecked, as are the density, the permittivity and the bonds.", "properties": {}}, "caveats": ["The potential feels no long-range field, and it sets where the ions near the interface end up, and so the interface's dipole. Melting eight pairs again in r²SCAN moved their mean barriers by up to 0.7 eV, and the standard errors leave that out.", "A stack has a gap if r²SCAN gives it over 0.3 eV at its one k-point. The others are averaged in, and the mean is unsound if they are the majority.", "By our own rule, a cell is partly crystallised if its cations' strongest Bragg peak is over half a perfect crystal's. Glassy ones have 0.15 to 0.4 of it, and some lie between.", "The hybrid's gaps of these glasses can miss those of real films by about 2 eV either way. Silica's is 9.9 eV against a measured 8.9 (Afanas'ev and Stesmans, 2000)."], "against_photoemission": "This very pair wasn't compared. In the check's HfO₂ on Ge, the insulator's conduction edge over the channel's valence edge is 0.52 eV above one group's measured value, and the barrier for holes is within 0.1 eV of what follows from that group's gap of the insulator. This design may miss by another amount.", "this_stack": {"electron_barrier_ev": 2.627, "hole_barrier_ev": 3.335, "r2scan_gap_at_one_k_point_ev": 0.797}, "mean_of_all_stacks": {"electron_barrier_ev": 2.823, "hole_barrier_ev": 3.141, "percent_with_a_gap": 100.0}, "partly_crystallised": false, "strongest_bragg_peak_of_the_cations": 0.177, "mean_atom_of_the_channel_faces": {"bonds_to_insulator_anions": 2.0, "bonds_to_insulator_cations": 0.062, "bonds_along_the_face": 0.0, "share_with_under_four_bonds": 0.0}, "largest_force_left_ev_angstrom": 0.077, "quench_ps": 13.8, "structure_from_learned_potential": {"lattice_angstrom": [[11.361, 0.0, 0.0], [0.0, 11.361, 0.0], [0.0, 0.0, 30.408]], "sites_fractional": [["Ge", 0.0392, 0.0387, 0.4608], ["Ge", 0.237, 0.25, 0.4668], ["Ge", 0.9903, 0.4899, 0.4643], ["Ge", 0.2715, 0.777, 0.4712], ["Ge", 0.4859, 0.9776, 0.463], ["Ge", 0.7765, 0.2853, 0.4658], ["Ge", 0.5429, 0.5182, 0.4732], ["Ge", 0.7421, 0.7375, 0.47], ["Ge", 0.1262, 0.3776, 0.4179], ["Ge", 0.3808, 0.134, 0.4225], ["Ge", 0.1389, 0.8821, 0.4194], ["Ge", 0.382, 0.6245, 0.4287], ["Ge", 0.636, 0.3865, 0.4186], ["Ge", 0.88, 0.1358, 0.4206], ["Ge", 0.6265, 0.8677, 0.4194], ["Ge", 0.8809, 0.6344, 0.4209], ["Ge", 0.0013, 0.2538, 0.372], ["Ge", 0.2589, 0.0084, 0.3734], ["Ge", 0.0064, 0.7578, 0.375], ["Ge", 0.2569, 0.5057, 0.3765], ["Ge", 0.5056, 0.2561, 0.3753], ["Ge", 0.7528, 0.002, 0.376], ["Ge", 0.4988, 0.744, 0.3748], ["Ge", 0.7582, 0.5098, 0.3727], ["Ge", 0.125, 0.125, 0.3269], ["Ge", 0.375, 0.375, 0.3269], ["Ge", 0.125, 0.625, 0.3269], ["Ge", 0.375, 0.875, 0.3269], ["Ge", 0.625, 0.125, 0.3269], ["Ge", 0.875, 0.375, 0.3269], ["Ge", 0.625, 0.625, 0.3269], ["Ge", 0.875, 0.875, 0.3269], ["Ge", 0.0, 0.0, 0.2802], ["Ge", 0.25, 0.25, 0.2802], ["Ge", 0.0, 0.5, 0.2802], ["Ge", 0.25, 0.75, 0.2802], ["Ge", 0.5, 0.0, 0.2802], ["Ge", 0.75, 0.25, 0.2802], ["Ge", 0.5, 0.5, 0.2802], ["Ge", 0.75, 0.75, 0.2802], ["Ge", 0.125, 0.375, 0.2335], ["Ge", 0.375, 0.125, 0.2335], ["Ge", 0.125, 0.875, 0.2335], ["Ge", 0.375, 0.625, 0.2335], ["Ge", 0.625, 0.375, 0.2335], ["Ge", 0.875, 0.125, 0.2335], ["Ge", 0.625, 0.875, 0.2335], ["Ge", 0.875, 0.625, 0.2335], ["Ge", 0.0, 0.25, 0.1868], ["Ge", 0.25, 0.0, 0.1868], ["Ge", 0.0, 0.75, 0.1868], ["Ge", 0.25, 0.5, 0.1868], ["Ge", 0.5, 0.25, 0.1868], ["Ge", 0.75, 0.0, 0.1868], ["Ge", 0.5, 0.75, 0.1868], ["Ge", 0.75, 0.5, 0.1868], ["Ge", 0.125, 0.125, 0.1401], ["Ge", 0.375, 0.375, 0.1401], ["Ge", 0.125, 0.625, 0.1401], ["Ge", 0.375, 0.875, 0.1401], ["Ge", 0.625, 0.125, 0.1401], ["Ge", 0.875, 0.375, 0.1401], ["Ge", 0.625, 0.625, 0.1401], ["Ge", 0.875, 0.875, 0.1401], ["Ge", 0.0012, 0.0022, 0.0911], ["Ge", 0.2514, 0.246, 0.092], ["Ge", 0.0064, 0.4988, 0.0955], ["Ge", 0.2509, 0.7453, 0.0905], ["Ge", 0.5031, 0.9964, 0.0931], ["Ge", 0.7496, 0.2465, 0.0931], ["Ge", 0.5036, 0.4965, 0.0915], ["Ge", 0.7495, 0.7478, 0.0945], ["Ge", 0.1306, 0.3815, 0.0473], ["Ge", 0.3817, 0.1189, 0.046], ["Ge", 0.1267, 0.8744, 0.0442], ["Ge", 0.3773, 0.6145, 0.0428], ["Ge", 0.6309, 0.369, 0.0453], ["Ge", 0.8671, 0.1236, 0.0441], ["Ge", 0.6178, 0.8612, 0.047], ["Ge", 0.8823, 0.6235, 0.0529], ["Ge", 0.9946, 0.2667, 0.002], ["Ge", 0.2813, 0.9725, 0.0002], ["Ge", 0.9802, 0.7586, 0.0027], ["Ge", 0.2842, 0.4587, 0.9975], ["Ge", 0.4971, 0.2516, 0.9978], ["Ge", 0.7576, 0.9675, 0.0029], ["Ge", 0.4848, 0.7511, 0.9947], ["Ge", 0.763, 0.5035, 0.0061], ["Al", 0.606, 0.7725, 0.8056], ["O", 0.3279, 0.2179, 0.6513], ["O", 0.5362, 0.2374, 0.8123], ["O", 0.5469, 0.1949, 0.945], ["O", 0.5493, 0.4468, 0.5256], ["Hf", 0.8757, 0.8752, 0.8063], ["O", 0.7224, 0.3264, 0.7113], ["O", 0.0561, 0.8199, 0.5765], ["O", 0.3932, 0.3567, 0.9782], ["O", 0.1157, 0.3486, 0.5857], ["O", 0.2721, 0.1843, 0.7429], ["Al", 0.7543, 0.0205, 0.6212], ["Hf", 0.0792, 0.6322, 0.7544], ["O", 0.4398, 0.8065, 0.8148], ["O", 0.2842, 0.3341, 0.511], ["O", 0.1399, 0.1383, 0.4865], ["O", 0.0682, 0.9414, 0.8047], ["O", 0.6969, 0.9999, 0.9521], ["Hf", 0.4302, 0.3821, 0.6548], ["O", 0.6939, 0.2416, 0.5111], ["Hf", 0.0892, 0.1104, 0.9384], ["O", 0.0737, 0.478, 0.8734], ["O", 0.3058, 0.866, 0.7404], ["O", 0.3735, 0.8574, 0.9807], ["O", 0.2551, 0.0355, 0.9464], ["O", 0.9475, 0.7612, 0.7559], ["O", 0.8986, 0.3755, 0.6495], ["Hf", 0.9303, 0.4302, 0.9064], ["O", 0.824, 0.8797, 0.6171], ["O", 0.6514, 0.6234, 0.4944], ["Al", 0.8118, 0.7106, 0.7295], ["Hf", 0.7284, 0.3035, 0.6497], ["O", 0.5801, 0.0115, 0.5053], ["O", 0.408, 0.3967, 0.8632], ["Hf", 0.6574, 0.0838, 0.8077], ["O", 0.8538, 0.8491, 0.9877], ["O", 0.814, 0.5676, 0.5674], ["O", 0.9877, 0.9824, 0.9428], ["O", 0.5543, 0.1775, 0.5737], ["O", 0.2245, 0.4842, 0.9455], ["O", 0.8396, 0.038, 0.7764], ["Al", 0.2532, 0.397, 0.5625], ["O", 0.4113, 0.3795, 0.7728], ["O", 0.2667, 0.749, 0.6096], ["O", 0.2545, 0.8624, 0.8683], ["Hf", 0.6408, 0.5767, 0.5744], ["Al", 0.5352, 0.3308, 0.5637], ["O", 0.5034, 0.7085, 0.9378], ["Al", 0.6556, 0.1099, 0.5362], ["O", 0.9962, 0.1947, 0.8154], ["O", 0.204, 0.745, 0.52], ["O", 0.3911, 0.1897, 0.8809], ["Hf", 0.2555, 0.4745, 0.8824], ["O", 0.5507, 0.247, 0.6573], ["Al", 0.9837, 0.371, 0.6979], ["O", 0.1755, 0.4823, 0.7728], ["O", 0.5775, 0.6871, 0.8564], ["Hf", 0.911, 0.8406, 0.9118], ["O", 0.975, 0.98, 0.5071], ["O", 0.6422, 0.129, 0.8722], ["Hf", 0.661, 0.625, 0.9134], ["O", 0.6743, 0.6065, 0.979], ["Hf", 0.6035, 0.3544, 0.7607], ["O", 0.7368, 0.2306, 0.7854], ["Hf", 0.9525, 0.4673, 0.5678], ["O", 0.7116, 0.5974, 0.7194], ["O", 0.6623, 0.469, 0.8011], ["Hf", 0.9997, 0.2292, 0.6128], ["O", 0.9012, 0.9814, 0.8612], ["O", 0.7637, 0.7115, 0.7949], ["O", 0.8945, 0.691, 0.6739], ["O", 0.4183, 0.0129, 0.6865], ["O", 0.1444, 0.6981, 0.6928], ["Al", 0.3459, 0.7456, 0.7751], ["O", 0.1145, 0.1584, 0.0009], ["Hf", 0.4193, 0.7659, 0.8799], ["Al", 0.5886, 0.0509, 0.9184], ["O", 0.8231, 0.5657, 0.8862], ["O", 0.7551, 0.7754, 0.9076], ["O", 0.7347, 0.8327, 0.6989], ["Hf", 0.2825, 0.8005, 0.6756], ["O", 0.6136, 0.0007, 0.6444], ["O", 0.8076, 0.7909, 0.5183], ["Hf", 0.5466, 0.2981, 0.8843], ["O", 0.0082, 0.7214, 0.9477], ["O", 0.9962, 0.2714, 0.9387], ["Hf", 0.1789, 0.9507, 0.5957], ["O", 0.9581, 0.3141, 0.7506], ["Al", 0.3756, 0.6346, 0.5947], ["O", 0.8912, 0.3029, 0.5713], ["Al", 0.0265, 0.0588, 0.8387], ["O", 0.8837, 0.3795, 0.8457], ["Hf", 0.5531, 0.6278, 0.6957], ["O", 0.2859, 0.4016, 0.6958], ["O", 0.862, 0.4381, 0.9684], ["O", 0.5265, 0.4523, 0.707], ["O", 0.1944, 0.7229, 0.7945], ["Hf", 0.4531, 0.1026, 0.6289], ["O", 0.6254, 0.441, 0.904], ["O", 0.368, 0.6235, 0.7398], ["Al", 0.1513, 0.6797, 0.5693], ["O", 0.5584, 0.7651, 0.7478], ["Al", 0.2301, 0.254, 0.6932], ["O", 0.687, 0.9072, 0.8165], ["O", 0.2599, 0.5529, 0.5687], ["O", 0.959, 0.5376, 0.7901], ["O", 0.1889, 0.9352, 0.6587], ["Al", 0.0284, 0.626, 0.6609], ["O", 0.0825, 0.26, 0.6764], ["O", 0.8787, 0.3932, 0.4868], ["O", 0.6612, 0.6637, 0.6342], ["O", 0.0507, 0.0682, 0.5942], ["O", 0.9895, 0.7743, 0.8537], ["O", 0.3374, 0.0699, 0.814], ["Al", 0.8826, 0.1915, 0.775], ["O", 0.4298, 0.5631, 0.643], ["O", 0.3764, 0.886, 0.4866], ["O", 0.3136, 0.6315, 0.8717], ["Hf", 0.8044, 0.5452, 0.8213], ["O", 0.7692, 0.034, 0.5632], ["O", 0.0312, 0.516, 0.7023], ["O", 0.82, 0.1509, 0.6411], ["Al", 0.7773, 0.7601, 0.6481], ["Al", 0.1321, 0.8211, 0.8343], ["O", 0.4741, 0.9519, 0.8985], ["O", 0.4965, 0.6674, 0.5637], ["O", 0.4657, 0.7868, 0.6728], ["Hf", 0.3512, 0.2577, 0.8169], ["Hf", 0.3586, 0.0325, 0.7499], ["O", 0.6268, 0.4105, 0.6041], ["Hf", 0.5693, 0.9076, 0.7027], ["O", 0.5409, 0.0265, 0.7572], ["O", 0.3944, 0.3624, 0.5879], ["Hf", 0.0446, 0.3778, 0.8105], ["O", 0.0492, 0.594, 0.6054], ["O", 0.1423, 0.0928, 0.8749], ["O", 0.0436, 0.5333, 0.5166], ["Hf", 0.3175, 0.031, 0.8808], ["Al", 0.3165, 0.4766, 0.7456], ["O", 0.3379, 0.0208, 0.5903], ["Hf", 0.9017, 0.8962, 0.5543], ["O", 0.2004, 0.3283, 0.8375]]}, "structure_after_r2scan": {"lattice_angstrom": [[11.361, 0.0, 0.0], [0.0, 11.361, 0.0], [0.0, 0.0, 30.408]], "sites_fractional": [["Ge", 0.0317, 0.0309, 0.4589], ["Ge", 0.2265, 0.2417, 0.466], ["Ge", 0.9834, 0.4915, 0.4659], ["Ge", 0.2633, 0.771, 0.4694], ["Ge", 0.4756, 0.9725, 0.4648], ["Ge", 0.778, 0.2815, 0.4653], ["Ge", 0.5359, 0.5137, 0.4712], ["Ge", 0.7317, 0.737, 0.4721], ["Ge", 0.1211, 0.3778, 0.4192], ["Ge", 0.3774, 0.1316, 0.4237], ["Ge", 0.135, 0.8784, 0.4182], ["Ge", 0.3776, 0.622, 0.4279], ["Ge", 0.6374, 0.3846, 0.4187], ["Ge", 0.8794, 0.1338, 0.4193], ["Ge", 0.6202, 0.8685, 0.4209], ["Ge", 0.8739, 0.6357, 0.4228], ["Ge", 0.9999, 0.2539, 0.3714], ["Ge", 0.2573, 0.0068, 0.3731], ["Ge", 0.0028, 0.7544, 0.3742], ["Ge", 0.2535, 0.5028, 0.3757], ["Ge", 0.5038, 0.2536, 0.3753], ["Ge", 0.7494, 0.9998, 0.3755], ["Ge", 0.4978, 0.7427, 0.3745], ["Ge", 0.757, 0.5091, 0.3724], ["Ge", 0.125, 0.125, 0.3269], ["Ge", 0.375, 0.375, 0.3269], ["Ge", 0.125, 0.625, 0.3269], ["Ge", 0.375, 0.875, 0.3269], ["Ge", 0.625, 0.125, 0.3269], ["Ge", 0.875, 0.375, 0.3269], ["Ge", 0.625, 0.625, 0.3269], ["Ge", 0.875, 0.875, 0.3269], ["Ge", 0.0, 0.0, 0.2802], ["Ge", 0.25, 0.25, 0.2802], ["Ge", 0.0, 0.5, 0.2802], ["Ge", 0.25, 0.75, 0.2802], ["Ge", 0.5, 0.0, 0.2802], ["Ge", 0.75, 0.25, 0.2802], ["Ge", 0.5, 0.5, 0.2802], ["Ge", 0.75, 0.75, 0.2802], ["Ge", 0.125, 0.375, 0.2335], ["Ge", 0.375, 0.125, 0.2335], ["Ge", 0.125, 0.875, 0.2335], ["Ge", 0.375, 0.625, 0.2335], ["Ge", 0.625, 0.375, 0.2335], ["Ge", 0.875, 0.125, 0.2335], ["Ge", 0.625, 0.875, 0.2335], ["Ge", 0.875, 0.625, 0.2335], ["Ge", 0.0, 0.25, 0.1868], ["Ge", 0.25, 0.0, 0.1868], ["Ge", 0.0, 0.75, 0.1868], ["Ge", 0.25, 0.5, 0.1868], ["Ge", 0.5, 0.25, 0.1868], ["Ge", 0.75, 0.0, 0.1868], ["Ge", 0.5, 0.75, 0.1868], ["Ge", 0.75, 0.5, 0.1868], ["Ge", 0.125, 0.125, 0.1401], ["Ge", 0.375, 0.375, 0.1401], ["Ge", 0.125, 0.625, 0.1401], ["Ge", 0.375, 0.875, 0.1401], ["Ge", 0.625, 0.125, 0.1401], ["Ge", 0.875, 0.375, 0.1401], ["Ge", 0.625, 0.625, 0.1401], ["Ge", 0.875, 0.875, 0.1401], ["Ge", 0.9979, 0.0039, 0.0911], ["Ge", 0.2489, 0.2479, 0.0923], ["Ge", 0.0033, 0.5016, 0.0954], ["Ge", 0.248, 0.7466, 0.0906], ["Ge", 0.5002, 0.9975, 0.0932], ["Ge", 0.7481, 0.2468, 0.0932], ["Ge", 0.5017, 0.4964, 0.0916], ["Ge", 0.7476, 0.7496, 0.0944], ["Ge", 0.1267, 0.3827, 0.0474], ["Ge", 0.3757, 0.1192, 0.0457], ["Ge", 0.1208, 0.8755, 0.044], ["Ge", 0.3732, 0.6145, 0.0427], ["Ge", 0.6271, 0.3673, 0.0449], ["Ge", 0.8621, 0.1228, 0.0431], ["Ge", 0.6134, 0.8617, 0.0467], ["Ge", 0.8771, 0.624, 0.0516], ["Ge", 0.9943, 0.2623, 0.0036], ["Ge", 0.2724, 0.9755, 0.0003], ["Ge", 0.9742, 0.7613, 0.0023], ["Ge", 0.2783, 0.4584, 0.9971], ["Ge", 0.4908, 0.2504, 0.9979], ["Ge", 0.7502, 0.968, 0.0018], ["Ge", 0.4771, 0.7529, 0.9952], ["Ge", 0.7529, 0.5056, 0.0061], ["Al", 0.5872, 0.7646, 0.805], ["O", 0.3083, 0.2135, 0.6499], ["O", 0.5199, 0.2339, 0.8116], ["O", 0.5345, 0.191, 0.9446], ["O", 0.535, 0.4388, 0.5232], ["Hf", 0.8555, 0.8663, 0.8065], ["O", 0.7058, 0.3308, 0.707], ["O", 0.0373, 0.7989, 0.5721], ["O", 0.3888, 0.3575, 0.979], ["O", 0.091, 0.3294, 0.5818], ["O", 0.2461, 0.1761, 0.7403], ["Al", 0.7371, 0.0138, 0.6211], ["Hf", 0.0566, 0.6234, 0.7524], ["O", 0.4215, 0.7938, 0.8141], ["O", 0.268, 0.3275, 0.5108], ["O", 0.13, 0.1299, 0.4861], ["O", 0.049, 0.9348, 0.8044], ["O", 0.6851, 0.9955, 0.951], ["Hf", 0.4083, 0.3796, 0.654], ["O", 0.684, 0.2285, 0.5053], ["Hf", 0.0745, 0.1081, 0.938], ["O", 0.0552, 0.471, 0.8727], ["O", 0.2876, 0.8598, 0.74], ["O", 0.3681, 0.8617, 0.9827], ["O", 0.2398, 0.0289, 0.9454], ["O", 0.9263, 0.7543, 0.7553], ["O", 0.8787, 0.3718, 0.6437], ["Hf", 0.9116, 0.4243, 0.9052], ["O", 0.8087, 0.8754, 0.6169], ["O", 0.6367, 0.6224, 0.4945], ["Al", 0.7924, 0.7054, 0.7276], ["Hf", 0.7075, 0.297, 0.6463], ["O", 0.5615, 0.0027, 0.5099], ["O", 0.3892, 0.3904, 0.8621], ["Hf", 0.6384, 0.0768, 0.8061], ["O", 0.842, 0.8447, 0.9879], ["O", 0.7876, 0.5445, 0.5649], ["O", 0.9662, 0.9867, 0.9437], ["O", 0.5408, 0.1797, 0.5729], ["O", 0.2158, 0.4746, 0.9447], ["O", 0.82, 0.0293, 0.7767], ["Al", 0.2287, 0.3868, 0.5619], ["O", 0.3907, 0.3727, 0.7712], ["O", 0.2568, 0.7532, 0.6097], ["O", 0.2385, 0.8564, 0.8666], ["Hf", 0.6163, 0.5736, 0.5727], ["Al", 0.5098, 0.3305, 0.5632], ["O", 0.4895, 0.7082, 0.9382], ["Al", 0.6424, 0.1079, 0.536], ["O", 0.9752, 0.1871, 0.8139], ["O", 0.1905, 0.7308, 0.5166], ["O", 0.3741, 0.1844, 0.8807], ["Hf", 0.2371, 0.469, 0.8812], ["O", 0.53, 0.2434, 0.6572], ["Al", 0.9579, 0.3607, 0.6941], ["O", 0.1549, 0.4763, 0.7716], ["O", 0.5618, 0.6822, 0.8571], ["Hf", 0.8958, 0.8409, 0.9124], ["O", 0.957, 0.9678, 0.5024], ["O", 0.6256, 0.1232, 0.871], ["Hf", 0.6471, 0.621, 0.9135], ["O", 0.6575, 0.6043, 0.9794], ["Hf", 0.5843, 0.3478, 0.7576], ["O", 0.7158, 0.2208, 0.7793], ["Hf", 0.9236, 0.4446, 0.5675], ["O", 0.6921, 0.5925, 0.7179], ["O", 0.6421, 0.4602, 0.7985], ["Hf", 0.9786, 0.2051, 0.6099], ["O", 0.8833, 0.9757, 0.8612], ["O", 0.7439, 0.7032, 0.7949], ["O", 0.8743, 0.6842, 0.6725], ["O", 0.4016, 0.0122, 0.6862], ["O", 0.1219, 0.6834, 0.6909], ["Al", 0.3224, 0.7393, 0.775], ["O", 0.1119, 0.1547, 0.9999], ["Hf", 0.4033, 0.7604, 0.8798], ["Al", 0.5742, 0.0463, 0.9178], ["O", 0.8054, 0.5605, 0.8844], ["O", 0.7424, 0.7696, 0.9081], ["O", 0.7152, 0.8268, 0.6975], ["Hf", 0.2639, 0.7834, 0.6759], ["O", 0.5956, 0.9963, 0.6438], ["O", 0.7912, 0.7874, 0.5217], ["Hf", 0.5303, 0.2927, 0.883], ["O", 0.0033, 0.7278, 0.9472], ["O", 0.9851, 0.2708, 0.9405], ["Hf", 0.168, 0.9238, 0.5957], ["O", 0.9394, 0.303, 0.7476], ["Al", 0.3459, 0.6296, 0.5925], ["O", 0.8647, 0.2773, 0.5705], ["Al", 0.0076, 0.0525, 0.8381], ["O", 0.8638, 0.3714, 0.8446], ["Hf", 0.5348, 0.6249, 0.6944], ["O", 0.2621, 0.3955, 0.6945], ["O", 0.8496, 0.4457, 0.9666], ["O", 0.5037, 0.45, 0.7059], ["O", 0.1715, 0.7154, 0.7936], ["Hf", 0.4338, 0.0978, 0.6282], ["O", 0.6109, 0.4351, 0.9025], ["O", 0.344, 0.6197, 0.7382], ["Al", 0.1062, 0.6497, 0.5568], ["O", 0.5424, 0.7593, 0.7471], ["Al", 0.2063, 0.2477, 0.6907], ["O", 0.6673, 0.8998, 0.8164], ["O", 0.2301, 0.5437, 0.5687], ["O", 0.9374, 0.5284, 0.7886], ["O", 0.1717, 0.9203, 0.6592], ["Al", 0.0049, 0.6126, 0.6586], ["O", 0.0585, 0.2494, 0.6726], ["O", 0.8812, 0.3869, 0.4912], ["O", 0.6409, 0.662, 0.6319], ["O", 0.025, 0.0389, 0.5917], ["O", 0.9715, 0.7695, 0.8542], ["O", 0.32, 0.0665, 0.8129], ["Al", 0.8638, 0.1819, 0.7725], ["O", 0.4015, 0.5615, 0.6422], ["O", 0.3619, 0.883, 0.4868], ["O", 0.2979, 0.6254, 0.8727], ["Hf", 0.7837, 0.536, 0.8199], ["O", 0.7555, 0.0339, 0.5639], ["O", 0.0041, 0.5053, 0.7012], ["O", 0.8031, 0.1424, 0.6429], ["Al", 0.7589, 0.7557, 0.6464], ["Al", 0.1132, 0.8146, 0.8337], ["O", 0.4578, 0.9482, 0.8978], ["O", 0.4677, 0.6544, 0.5607], ["O", 0.4482, 0.7834, 0.6729], ["Hf", 0.334, 0.2531, 0.8165], ["Hf", 0.3354, 0.0274, 0.7482], ["O", 0.5982, 0.4101, 0.6044], ["Hf", 0.5502, 0.904, 0.7025], ["O", 0.5202, 0.0208, 0.7573], ["O", 0.3706, 0.3591, 0.5873], ["Hf", 0.0244, 0.3695, 0.8086], ["O", 0.0195, 0.5761, 0.6035], ["O", 0.1237, 0.0857, 0.8745], ["O", 0.0254, 0.5411, 0.5201], ["Hf", 0.3008, 0.0257, 0.8798], ["Al", 0.2954, 0.4705, 0.7441], ["O", 0.316, 0.0145, 0.591], ["Hf", 0.893, 0.8981, 0.5547], ["O", 0.1809, 0.3214, 0.8356]]}, "definitions": "The barrier for holes is the channel's valence edge less the insulator's, and that for electrons is the insulator's conduction edge less the channel's. By our own rule, the glass's valence edge passes over one filled level for every 20 anions, which in oxides usually puts it 0.2 to 0.7 eV under the highest, and with nitrogen can put it further. Its conduction edge passes over up to as many empty levels that are spread over fewer than ten atoms.", "run_times": ["r²SCAN and HSE06 on the channel's crystal in our DFT code (8 atoms): 44 s on 16 vCPUs (Intel Xeon).", "melt, quench and vibrations of the glass with PET-MAD, 6 runs (112 atoms): 1,629 to 2,533 s each on 4 vCPUs (AMD EPYC).", "r²SCAN relaxation of the glass in our DFT code, 6 runs (112 atoms): 223 to 724 s each on 16 vCPUs (AMD EPYC, Intel Xeon).", "levels of the glass in our DFT code, once with HSE06 and twice with dielectric-dependent PBE0, 6 runs (112 atoms): 414 to 774 s each on 16 vCPUs (AMD EPYC, Intel Xeon).", "melt and quench of the insulator on the channel with PET-MAD, 10 runs (230 atoms): 593 to 1,357 s each on 16 vCPUs (AMD EPYC, Intel Xeon).", "r²SCAN relaxation of the stack in our DFT code, 10 runs (230 atoms): 301 to 715 s each on 16 vCPUs (AMD EPYC, Intel Xeon)."]}